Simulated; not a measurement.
{"formula": "CuMn3Cr2(PO4)6", "space_group": "P1", "property": "electric field gradients and quadrupole couplings", "method": {"name": "r²SCAN+U (U = 3 eV on Cu, 1.7 eV on Mn and 1 eV on Cr)", "program": "dft", "known_error": "In our tests on 74 crystals, none a known magnet or with a U, 83 quadrupole couplings lay typically 10% from the measured ones, but small ones can be far off, and in four salts with nearly degenerate d orbitals Fe's Mössbauer splittings were mostly 1.6 to 3 times too large."}, "notes": ["The gradients are for atoms at rest. Vzz is the tensor's principal value of largest size. A coupling is the size of eQVzz/h, for the isotope's tabulated quadrupole moment Q (Stone, IAEA, INDC(NDS)-0833, 2021). A site's number counts its element's sites in the structure's order.", "The gradients are those of the magnetic state, whose order, uneven filling of the orbitals or slight distortion can give a site a gradient or an asymmetry that the structure's symmetry forbids. Where it makes a site's atoms differ, the largest is given. An NQR line leaves out the hyperfine field of that order, which would split it.", "The remaining notes are on the crystal's structure and ground state.", "In our tests on ten oxides and oxychlorides of divalent Cu, the gap in r²SCAN with a U missed measured ones by 0.4 eV on average, and was from 1.0 too narrow to 0.4 too wide.", "r²SCAN+U can choose the wrong magnetic order, or give one to a crystal that really has none.", "Where Cu is beyond divalent, the gap and the moments can be false: r²SCAN with a U gave both to LaCuO₃, whose films are paramagnetic metals (Wang et al., arXiv:2504.07369, 2025).", "With a U, an order of the d orbitals can distort a crystal far more than it really does."], "caution": "Some of these results are doubtful; see the notes after them.", "structure": {"cell": {"a": 8.171, "b": 8.242, "c": 8.326, "alpha": 61.84, "beta": 62.66, "gamma": 61.97}, "sites": [["Cu", "1a", 0, 0, 0], ["Mn", "1a", 0.2108, 0.2034, 0.2148], ["Mn", "1a", 0.5049, 0.4914, 0.495], ["Mn", "1a", 0.7204, 0.6969, 0.714], ["Cr", "1a", 0.3622, 0.3443, 0.3552], ["Cr", "1a", 0.8605, 0.8468, 0.8569], ["P", "1a", 0.1133, 0.394, 0.7983], ["P", "1a", 0.3195, 0.8851, 0.608], ["P", "1a", 0.4037, 0.8075, 0.1084], ["P", "1a", 0.6115, 0.3015, 0.9014], ["P", "1a", 0.8071, 0.0919, 0.408], ["P", "1a", 0.9062, 0.5955, 0.3028], ["O", "1a", 0.0521, 0.2425, 0.8127], ["O", "1a", 0.1118, 0.4286, 0.2924], ["O", "1a", 0.1134, 0.8946, 0.7435], ["O", "1a", 0.1873, 0.3522, 0.9519], ["O", "1a", 0.2459, 0.8396, 0.0424], ["O", "1a", 0.271, 0.425, 0.5913], ["O", "1a", 0.3175, 0.0898, 0.4569], ["O", "1a", 0.3577, 0.9625, 0.1858], ["O", "1a", 0.3812, 0.7331, 0.5162], ["O", "1a", 0.4244, 0.5961, 0.2668], ["O", "1a", 0.4537, 0.2866, 0.1026], ["O", "1a", 0.4676, 0.8278, 0.7019], ["O", "1a", 0.5405, 0.3546, 0.7361], ["O", "1a", 0.6003, 0.2604, 0.4281], ["O", "1a", 0.61, 0.7907, 0.9648], ["O", "1a", 0.6863, 0.4528, 0.8709], ["O", "1a", 0.7472, 0.5164, 0.3506], ["O", "1a", 0.7662, 0.0964, 0.9134], ["O", "1a", 0.7848, 0.9405, 0.6152], ["O", "1a", 0.8229, 0.0307, 0.2589], ["O", "1a", 0.8755, 0.6638, 0.4542], ["O", "1a", 0.9224, 0.7415, 0.099], ["O", "1a", 0.9522, 0.601, 0.7867], ["O", "1a", 0.9678, 0.1582, 0.371]], "relaxed_in": "r²SCAN+U (U = 3 eV on Cu, 1.7 eV on Mn and 1 eV on Cr)", "starting_structure": "a calculated one from the Alexandria database"}, "values": {"sites": {"Cu": {"Vzz_1e21_V_per_m2": 27.5, "asymmetry": 0.53, "Vzz_axis": "towards a neighbouring O", "isotope": "63Cu", "quadrupole_coupling_size_MHz": 147, "highest_NQR_line_MHz": 76.6}, "Mn1": {"Vzz_1e21_V_per_m2": 7.62, "asymmetry": 0.9, "isotope": "55Mn", "quadrupole_coupling_size_MHz": 60.8, "highest_NQR_line_MHz": 16.3}, "Mn2": {"Vzz_1e21_V_per_m2": 2.33, "asymmetry": 0.39, "isotope": "55Mn", "quadrupole_coupling_size_MHz": 18.6, "highest_NQR_line_MHz": 5.42}, "Mn3": {"Vzz_1e21_V_per_m2": -7.56, "asymmetry": 0.32, "isotope": "55Mn", "quadrupole_coupling_size_MHz": 60.4, "highest_NQR_line_MHz": 17.8}, "Cr1": {"Vzz_1e21_V_per_m2": 1.92, "asymmetry": 0.73, "isotope": "53Cr", "quadrupole_coupling_size_MHz": 6.96, "highest_NQR_line_MHz": 3.78}, "Cr2": {"Vzz_1e21_V_per_m2": 2.28, "asymmetry": 0.85, "isotope": "53Cr", "quadrupole_coupling_size_MHz": 8.26, "highest_NQR_line_MHz": 4.61}, "P1": {"Vzz_1e21_V_per_m2": -4.75, "asymmetry": 0.74}, "P2": {"Vzz_1e21_V_per_m2": -2.57, "asymmetry": 0.8}, "P3": {"Vzz_1e21_V_per_m2": -3.58, "asymmetry": 0.91}, "P4": {"Vzz_1e21_V_per_m2": 2.13, "asymmetry": 0.95}, "P5": {"Vzz_1e21_V_per_m2": -4.52, "asymmetry": 0.82}, "P6": {"Vzz_1e21_V_per_m2": -3.94, "asymmetry": 0.44}, "O1": {"Vzz_1e21_V_per_m2": 9.47, "asymmetry": 0.33, "isotope": "17O", "quadrupole_coupling_size_MHz": 5.86, "highest_NQR_line_MHz": 1.72}, "O2": {"Vzz_1e21_V_per_m2": -11.2, "asymmetry": 0.77, "isotope": "17O", "quadrupole_coupling_size_MHz": 6.94, "highest_NQR_line_MHz": 1.9}, "O3": {"Vzz_1e21_V_per_m2": 11.4, "asymmetry": 0.36, "isotope": "17O", "quadrupole_coupling_size_MHz": 7.05, "highest_NQR_line_MHz": 2.06}, "O4": {"Vzz_1e21_V_per_m2": 9.5, "asymmetry": 0.17, "isotope": "17O", "quadrupole_coupling_size_MHz": 5.88, "highest_NQR_line_MHz": 1.75}, "O5": {"Vzz_1e21_V_per_m2": 10.8, "asymmetry": 0.24, "isotope": "17O", "quadrupole_coupling_size_MHz": 6.71, "highest_NQR_line_MHz": 1.99}, "O6": {"Vzz_1e21_V_per_m2": -11.8, "asymmetry": 0.61, "isotope": "17O", "quadrupole_coupling_size_MHz": 7.32, "highest_NQR_line_MHz": 2.07}, "O7": {"Vzz_1e21_V_per_m2": 11.6, "asymmetry": 0.54, "isotope": "17O", "quadrupole_coupling_size_MHz": 7.18, "highest_NQR_line_MHz": 2.05}, "O8": {"Vzz_1e21_V_per_m2": 11.5, "asymmetry": 0.2, "isotope": "17O", "quadrupole_coupling_size_MHz": 7.1, "highest_NQR_line_MHz": 2.11}, "O9": {"Vzz_1e21_V_per_m2": 12.8, "asymmetry": 0.13, "isotope": "17O", "quadrupole_coupling_size_MHz": 7.92, "highest_NQR_line_MHz": 2.37}, "O10": {"Vzz_1e21_V_per_m2": -12.4, "asymmetry": 0.61, "isotope": "17O", "quadrupole_coupling_size_MHz": 7.68, "highest_NQR_line_MHz": 2.17}, "O11": {"Vzz_1e21_V_per_m2": 11.2, "asymmetry": 0.83, "isotope": "17O", "quadrupole_coupling_size_MHz": 6.9, "highest_NQR_line_MHz": 1.88}, "O12": {"Vzz_1e21_V_per_m2": 11.3, "asymmetry": 0.22, "isotope": "17O", "quadrupole_coupling_size_MHz": 7.01, "highest_NQR_line_MHz": 2.08}, "O13": {"Vzz_1e21_V_per_m2": 13.1, "asymmetry": 0.14, "isotope": "17O", "quadrupole_coupling_size_MHz": 8.13, "highest_NQR_line_MHz": 2.43}, "O14": {"Vzz_1e21_V_per_m2": -11.8, "asymmetry": 0.65, "isotope": "17O", "quadrupole_coupling_size_MHz": 7.28, "highest_NQR_line_MHz": 2.04}, "O15": {"Vzz_1e21_V_per_m2": 11.1, "asymmetry": 0.47, "isotope": "17O", "quadrupole_coupling_size_MHz": 6.86, "highest_NQR_line_MHz": 1.98}, "O16": {"Vzz_1e21_V_per_m2": 10.9, "asymmetry": 0.32, "isotope": "17O", "quadrupole_coupling_size_MHz": 6.73, "highest_NQR_line_MHz": 1.98}, "O17": {"Vzz_1e21_V_per_m2": 12.4, "asymmetry": 0.21, "isotope": "17O", "quadrupole_coupling_size_MHz": 7.66, "highest_NQR_line_MHz": 2.28}, "O18": {"Vzz_1e21_V_per_m2": 10.6, "asymmetry": 0.93, "isotope": "17O", "quadrupole_coupling_size_MHz": 6.57, "highest_NQR_line_MHz": 1.76}, "O19": {"Vzz_1e21_V_per_m2": -9.99, "asymmetry": 0.98, "isotope": "17O", "quadrupole_coupling_size_MHz": 6.18, "highest_NQR_line_MHz": 1.64}, "O20": {"Vzz_1e21_V_per_m2": 9.11, "asymmetry": 0.26, "isotope": "17O", "quadrupole_coupling_size_MHz": 5.64, "highest_NQR_line_MHz": 1.67}, "O21": {"Vzz_1e21_V_per_m2": 9.61, "asymmetry": 0.19, "isotope": "17O", "quadrupole_coupling_size_MHz": 5.95, "highest_NQR_line_MHz": 1.77}, "O22": {"Vzz_1e21_V_per_m2": 10.9, "asymmetry": 0.58, "isotope": "17O", "quadrupole_coupling_size_MHz": 6.76, "highest_NQR_line_MHz": 1.92}, "O23": {"Vzz_1e21_V_per_m2": -10.4, "asymmetry": 0.9, "isotope": "17O", "quadrupole_coupling_size_MHz": 6.45, "highest_NQR_line_MHz": 1.74}, "O24": {"Vzz_1e21_V_per_m2": 10.7, "asymmetry": 0.16, "isotope": "17O", "quadrupole_coupling_size_MHz": 6.61, "highest_NQR_line_MHz": 1.97}}}, "ground_state": {"method": "r²SCAN+U", "program": "dft", "energy_above_hull_meV_per_atom": 98, "magnetic_order": "antiferromagnetic"}, "notes_on_the_results": {"notes": ["By Löwdin's projections, Cu's d orbitals hold 9.16 electrons, and dxy + dx²−y² − (dxz + dyz)/2 − dz² is +0.72, with z along the axis of Vzz. These counts move charge from anions to cations, so they compare only between sites with like neighbours, and to about 0.03 electron. A positive imbalance makes Vzz more positive, but uneven p orbitals, which aren't counted, often outweigh it.", "Where the asymmetry is near 1, Vzz's sign and axis say little.", "The remaining notes are on the crystal's structure and ground state.", "The crystal's relaxation began in space group R3 with 36 atoms in the primitive cell, and didn't keep that symmetry.", "The electrons with a U may settle in several states, and this is the lowest that a search found in this cell."]}, "run_times": {"this_property": ["r²SCAN+U single point with electric field gradients (72 atoms, 72 k-points, spin-polarised): 20 min on 16 vCPUs (Intel Xeon).", "r²SCAN+U single point (72 atoms, 72 k-points, spin-polarised): 23 min on 16 vCPUs (AMD EPYC).", "Together these used 11 vCPU-hours."]}}